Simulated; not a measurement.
{"film": "amorphous InGaZnO₄ (cooled at 3 K/ps)", "defect": "one H in an oxygen vacancy", "series": "Single H atoms in oxygen vacancies in amorphous InGaZnO₄ (cooled at 3 K/ps), from site to site", "method": "Plane-wave PAW DFT in our DFT code, at the one k-point (¼, ¼, ¼) and at the film's own fixed lattice. r²SCAN found the structures, with the middle of a smooth cutoff at 330 eV in the searches and then at 540 eV. HSE06, DD-PBE0 and HISS are single points at those structures, at 510 eV. DD-PBE0 has 1/ε∞ = 0.275 of exact exchange, by the film's calculated ε∞, and HISS is a double range-separated hybrid. An even number of electrons was relaxed without spin, and then tested for a lower magnetic state in r²SCAN, but in the hybrids only at saddles with a narrow gap. \"HSE06, relaxed\" is no single point, but has each structure converged again in HSE06. At each charge DFT relaxed starting structures about the site, and for a full shell that stayed there a learned potential proposed more. The lowest form at the site was taken, which needn't be the lowest in the cell. Where hops were searched, it then settled, step by step, into any lower minimum that it reaches with its electrons kept, either over less than 0.2 eV or, if that minimum is no hop away, by a way no higher than its lowest hop. Values are for the settled form unless they say otherwise. Only forms with the H on metal were searched, and a hydroxyl beside trapped electrons may lie lower. Further electrons count as the defect's if a metal within 4.2 Å of the H has a good share of them, so their trap may be a new bond beside it. Some starts at −1 moved metals or an O by 1 to 3 Å to make room for one, and how fast such a form arises is unknown. The learned potential followed up only the first round of those starts, and only where that gave a new or lower form. A formation energy has the Fermi level at the conduction edge, counts O from ½O₂ and H from ½H₂ at rest, and has Kumagai and Oba's correction for a charge's images. A level (q/q′) is the Fermi level at which those charges tie. Levels are counted from the same method's conduction edge in the perfect cell, with its atoms at rest, so a negative one is in the gap and a positive one in the band. That edge is at Γ, from a 2×2×2 mesh. Electrons that spread over more than a quarter of the atoms are the band's, and give no value. Atoms' shares and charges, lengths and harmonic wavenumbers are r²SCAN's. A free energy adds the ideal gas and three modes for each atom that comes or goes, and no other change in the film's vibrations or edges. To see whether the glass itself had relaxed, each full shell's form was undone, with any missing O put back in the best of up to 25 holes. A form one hop away wasn't, and may include such a gain. It's the end of one of the lowest few hops, and others may end lower. In, Ga and Zn count as bonded to O within 2.65, 2.35 and 2.5 Å, and to H within 2.45, 2.2 and 2.25. A bond to O is broken or made if it passes that by 0.15 Å on both sides. Coordinates are in Å from the O, the vacant site, the H or the middle of two H.", "film's_making": "The film is modelled by 8 cubic, periodic and stoichiometric cells of 168 atoms, with no surface and no hydrogen of their own. A learned potential cooled each from a melt, at 3 K/ps from 1,900 to 700 K, at no pressure. r²SCAN relaxed the cells to zero pressure, though a cube keeps a shear stress of about 1 GPa, and aged them: it put a vacancy (neutral, and +2) or a proton at each O, or a hydride beside each metal atom, relaxed, undid that and relaxed again, and kept any form that was over 0.04 eV lower with no O–O or metal–metal bond. A wider search can still find lower ones. A sputtered or ALD film isn't made so, and its structure may differ.", "known_errors": "At 34 sites r²SCAN's search was repeated with twice the effort and another seed. Of their 60 forms, 49 kept their energy within 0.05 eV. Seven came out lower, by up to 0.4 eV (about 30% of r²SCAN's gap), and four higher, by up to 0.75. Forms in five compositions were relaxed again in cells eight times as large, in r²SCAN at the lower cutoff and with no new search. Some bare vacancies then gave their electrons to the band, and fell by 0.4 to 1.5 eV (30% of r²SCAN's gap or more), so the small cell can hold forms that a film wouldn't. They were all three neutral ones whose filled level lay within 0.3 eV of the conduction edge, three of 13 from there to 0.7, and seven of nine at +1 within 0.6, but none of 13 deeper forms. With electrons kept at the defect, 39 levels moved by 0.05 eV (root mean square; 4% of that gap), and 81 formation energies by 0.06, but 20 others, in which more than five atoms move over 0.5 Å, by 0.18 (15%). At the same structures, 16 r²SCAN levels differed in VASP by 0.04 eV, and 40 formation energies by 0.07 (root mean squares; 3 and 5% of the gap). From each method's conduction edge, 29 levels lay on average 0.57 eV higher in r²SCAN than in the RPA with G₀W₀'s edge, and 0.40 higher in HSE06 (19 and 14% of G₀W₀'s gap). DD-PBE0's and HISS's differed from the RPA's by 2 and 5% of it (root mean squares), though their gaps are 17% wider. Those tests were made before starts that rearrange the film were added at −1. With about twice the starts, that form's energy then stayed within 0.05 eV at 11 of 16 sites, fell at two, by up to 0.7 eV (about half of r²SCAN's gap), and rose at three, by up to 0.5. In cells eight times as large, 20 forms with two electrons trapped beside one H were relaxed again too. Five of the nine whose filled level lay over r²SCAN's conduction edge or within 0.3 eV of it gave them to the band, but none of 11 deeper ones. With their electrons kept, their levels moved by 0.05 eV (root mean square; 3% of r²SCAN's gap). ", "lab_check": "We found no measured thermodynamic level or formation energy of this defect in an amorphous film, so those and their trends with composition are unchecked. In crystalline ZnO, r²SCAN makes H on an O site a shallow donor, as is observed. Five of hydrogen's harmonic wavenumbers in crystalline ZnO and In₂O₃ were 5.3% from measured ones in r²SCAN (root mean square, with the stretches' anharmonicity taken out), which just misses our bar of 5%. This defect's two were 8% low and 5% high. HSE06's gap of amorphous InGaZnO₄ is 21% under measured ones, and DD-PBE0's and HISS's are 8 to 9% over.", "cell": {"atoms": "In24 Ga24 Zn24 O96", "side_Å": 12.9, "film's_density_g/cm³": 5.88}, "site": "cell 6, site 88 (In2Zn2), an O that was chosen at random, apart from its cell's others", "that_O_in_the_perfect_film": {"its_metals_(and_how_many_O_each_has)": "Zn at 2.02 Å (4 O), In at 2.07 Å (6 O), Zn at 2.10 Å (5 O), In at 2.12 Å (5 O)", "Bader_charge_e": -1.27, "electron's_potential_energy_over_the_mean_at_O_eV": 0.22, "atoms_within_3.5_Å_xyz": "O 0.00 0.00 0.00; Zn -1.44 -1.08 0.91; In 1.15 0.68 -1.59; Zn 1.50 -1.24 0.78; In -0.64 1.85 0.83; O 0.03 -1.74 2.06; O -1.38 0.47 2.27; O 2.79 0.30 -0.15; O 1.01 2.70 -0.49; O -0.77 0.96 -2.71; O 1.51 -2.46 -0.77; O -2.50 1.79 -0.12; O -1.70 -1.96 -1.85; Ga -2.36 1.47 -1.90"}, "cell's_gap_eV": {"r²SCAN": 1.44, "HSE06": 2.57, "DD-PBE0": 3.51, "HISS": 3.5, "HSE06, relaxed": 2.64}, "calculated_static_permittivity_in_the_correction": 12.8, "charges": [{"charge": "+1", "starting_structures": "28", "hydrogen_is": "H on metal", "hydrogen": [{"nearest_O_Å": 2.64, "its_metals": "Zn at 1.87 Å (3 O), In at 1.94 Å (5 O)", "Bader_charge_e": -0.48}], "from_the_chosen_site_Å": 0.29, "film's_change": {"furthest_move": "In by 0.31 Å"}, "atoms_within_3.5_Å_xyz": "H 0.00 0.00 0.00; Zn -1.25 -0.95 1.02; In 1.21 0.68 -1.36; Zn 1.85 -1.30 1.01; In -0.60 2.21 1.02; O -1.08 0.62 2.33; O 0.26 -1.60 2.11; O -0.65 0.95 -2.49; O 2.81 0.32 0.12; O 1.03 2.64 -0.30; O -1.52 -1.86 -1.60; O 1.67 -2.38 -0.59; O -2.38 1.83 0.06; Ga -2.24 1.52 -1.73", "H's_wavenumbers_cm⁻¹": [1275, 717, 651], "formation_energy_eV": {"r²SCAN": 3.14, "HSE06": 3.22, "DD-PBE0": 3.66, "HISS": 3.9, "HSE06, relaxed": 3.23}, "of_which_the_images'_correction_in_r²SCAN_eV": 0.12, "a_lower_form_one_hop_away": {"hop": "from H on metal to a hydroxyl", "barrier_in_r²SCAN_eV": 1.03, "formation_energy_eV": {"r²SCAN": 2.92, "HSE06": 2.85, "DD-PBE0": 3.29, "HISS": 3.54, "HSE06, relaxed": 2.87}}, "to_add_for_a_free_energy_eV": {"for its O, against 0.2 bar of O₂": {"100 °C": -0.39}, "for its H, against 0.05 bar of H₂": {"100 °C": 0.28, "250 °C": 0.4}, "note": "Those two gases can't be in equilibrium together. In H₂, water sets a far lower potential for O, which wasn't calculated."}}, {"charge": "0", "starting_structures": "10, of which 10 gave electrons to the conduction band", "no_form": "r²SCAN found none here, and the hybrids weren't tried."}, {"charge": "−1", "starting_structures": "73, of which 48 gave electrons to the conduction band, 2 trapped their charge elsewhere in the film and 2 went to another place or bonding", "hydrogen_is": "H on metal", "hydrogen": [{"nearest_O_Å": 2.499, "its_metals": "Zn at 1.66 Å (3 O), In at 2.12 Å (4 O)", "Bader_charge_e": -0.46}], "trapped_electrons": {"of_the_highest_filled_level": "In with 3 O has 21% (and gains 0.71 e), In with 4 O has 12% (and gains 0.52 e)", "closest_of_those_metals": "In–In at 2.84 Å, against 3.22 in the perfect film"}, "from_the_chosen_site_Å": 1.02, "film's_change": {"furthest_move": "O by 1.20 Å", "move_over_0.5_Å": "3 O and 1 In", "bonds_broken": "3 In–O, 2 Ga–O and 1 Zn–O", "bonds_made": "1 In–O, 1 Ga–O and 1 Zn–O"}, "atoms_within_3.5_Å_xyz": "H 0.00 0.00 0.00; Zn -0.98 -0.28 1.31; In 1.22 1.46 -0.93; Zn 2.03 -0.53 1.31; O -1.46 -1.25 -1.60; O 1.92 -1.69 -0.24; O 0.47 -0.82 2.53; In 0.18 -2.59 -1.22; O -0.62 1.57 -2.47; O -0.94 1.34 2.52; In -0.29 2.82 1.06; O -2.60 -1.42 1.11; O 2.93 1.16 0.45; O -2.28 2.53 0.25; O -0.24 -3.38 0.68; Ga -2.12 2.27 -1.53", "H's_wavenumbers_cm⁻¹": [1338, 821, 640], "trapped_electrons'_Kohn–Sham_level_eV": {"r²SCAN": -0.25, "HSE06": -0.88, "DD-PBE0": -1.72, "HISS": -1.43, "HSE06, relaxed": -0.9}, "formation_energy_eV": {"r²SCAN": 4.7, "HSE06": 4.26, "DD-PBE0": 3.91, "HISS": 4.22, "HSE06, relaxed": 4.23}, "of_which_the_images'_correction_in_r²SCAN_eV": 0.1, "to_add_for_a_free_energy_eV": {"for its O, against 0.2 bar of O₂": {"100 °C": -0.39}, "for its H, against 0.05 bar of H₂": {"100 °C": 0.29}, "note": "Those two gases can't be in equilibrium together. In H₂, water sets a far lower potential for O, which wasn't calculated."}}], "level_(+1/−1)_from_the_conduction_edge_eV": {"r²SCAN": 0.78, "HSE06": 0.52, "DD-PBE0": 0.12, "HISS": 0.16, "HSE06, relaxed": 0.5}, "that_level_with_the_lower_forms_one_hop_away_eV": {"r²SCAN": 0.89, "HSE06": 0.71, "DD-PBE0": 0.31, "HISS": 0.34, "HSE06, relaxed": 0.68}, "stable_charge_at_the_conduction_edge,_before_any_hop": {"r²SCAN": "+1", "HSE06": "+1", "DD-PBE0": "+1", "HISS": "+1", "HSE06, relaxed": "+1"}, "those_methods_agree_on_it": true, "formation_energy_of_this_site's_vacancy_with_no_H,_before_any_settling_elsewhere,_by_charge_eV": {"+2": {"r²SCAN": 3.22, "HSE06": 3.48, "DD-PBE0": 4.33, "HISS": 4.56}, "0": {"r²SCAN": 3.24, "HSE06": 3.06, "DD-PBE0": 3.11, "HISS": 3.46, "HSE06, relaxed": 3.05}}, "energy_of_filling_it_from_H₂,_for_each_H,_with_electrons_at_the_conduction_edge_eV": {"from charge 0 to +1": {"r²SCAN": -0.09, "HSE06": 0.17, "DD-PBE0": 0.55, "HISS": 0.44, "HSE06, relaxed": 0.18}, "from charge +2 to +1": {"r²SCAN": -0.08, "HSE06": -0.26, "DD-PBE0": -0.67, "HISS": -0.66}}, "notes": ["At charge −1, in r²SCAN, the highest filled level lies over the conduction edge or within 0.3 eV of it, so in a larger cell the band may take its electrons.", "At charge −1, a start in which the vacancy or its H went to another place or bonding lay 0.1 eV lower in the search."], "note_on_the_runs": "A run of rough relaxations has up to four, with the time of all and the steps of the longest.", "run_times": ["rough r²SCAN relaxations of a search, in our DFT code, 14 runs (168 atoms): 52 to 362 s each on 8 vCPUs (AMD EPYC).", "relaxations with a learned potential, and not DFT, 2 runs (168 atoms): 6 to 8 s each on one shared H100.", "rough r²SCAN relaxations of a search, in our DFT code, 33 runs (168 atoms): 134 to 2,469 s each on 4 vCPUs (AMD EPYC, Intel Xeon).", "r²SCAN relaxation and single point, in our DFT code, 3 runs (168 atoms): 199 to 382 s each on 8 vCPUs (AMD EPYC, Intel Xeon).", "single points in HSE06, DD-PBE0, HISS, with the search for lower states, in our DFT code, 2 runs (168 atoms): 43 to 71 s each on one H200.", "HSE06 relaxation and single point, in our DFT code, 2 runs (168 atoms): 27 to 55 s each on one H200.", "r²SCAN force constants by finite differences, in our DFT code, 3 runs (168 atoms): 202 to 233 s each on 8 vCPUs (AMD EPYC, Intel Xeon).", "single points in HSE06, DD-PBE0, HISS, with the search for lower states, in our DFT code (168 atoms): 48 s on one H100.", "HSE06 relaxation and single point, in our DFT code (168 atoms): 23 s on one H100.", "the molecule O₂ in each method, in our DFT code (2 atoms): 256 s on 8 vCPUs (AMD EPYC).", "the molecule H₂ in each method, in our DFT code (2 atoms): 149 s on 8 vCPUs (AMD EPYC).", "single points in r²SCAN, HSE06, DD-PBE0, HISS, with the search for lower states, in our DFT code (168 atoms): 142 s on one H200.", "single points in HSE06, with the search for lower states, in our DFT code (168 atoms): 34 s on one H200."]}